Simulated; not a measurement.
{"step": "cyclo[CCCCHCHCH]* → CCHCHCHCC*", "face": "RuAl(100)", "about": "Part of a network of reactions for the thermal atomic layer deposition of RuAl on itself. The slab was cut from the crystal at rev-vdW-DF2's lattice (a = 2.993 Å), and is 8.8 Å thick, with its lowest 57% of atoms held and Al outermost. In rev-vdW-DF2 it had the lowest surface energy of 8 endings of 5 low-index faces that aren't polar, each in its smallest cell, at chemical potentials midway between those of the film's equilibria with its two neighbouring solids. In rev-vdW-DF2's tests of this slab with Cl, CO and an adatom, a finer k-mesh than the energies' moved an energy of adsorption by up to 0.02 eV (0.9%), a wider cell (where the site was the same) by 0.02 eV (0.9%), and more held layers by 0.02 eV (1.2%), where the percentages are of those energies' mean size.", "method": "Plane-wave PAW DFT in our DFT code. rev-vdW-DF2 made the structures and vibrations, from starts that learned potentials proposed, and r²SCAN+rVV10, optB88-vdW and RPBE are single points on those structures. optB88-vdW is close kin to rev-vdW-DF2, so their agreement shows little, and RPBE has no dispersion, so it binds large fragments too weakly. A star marks what is adsorbed. Each fragment is alone in its cell on a clean face, where a film that grows is crowded and rough. Energies are electronic, with no zero-point energy unless they say so. The slab is Al48Ru36, with its lowest 48 atoms held, in a cell of 1.07 nm² by 27.5 Å, with a dipole correction. Its k-mesh is 2×2 shifted for structures and 3×3 for energies, which are extrapolated from a Gaussian smearing of 0.2 eV. Each energy had a search for lower electronic states. rev-vdW-DF2's also tested for a magnet, and the other methods have spin only where it found one. Wavenumbers are with the slab held still, so by the reduced mass the stretch of a bond to one of its atoms is too low, by up to about half where that atom is much the lighter. Reactants and products are each at their lowest found, and apart, from runs that aren't among those timed here. Atoms count as bonded within 1.22 times the sum of their covalent radii plus 0.1 Å, and hollows of different stacking aren't told apart.", "search": "The learned potential PET-MAD began 18 scans and 40 guesses with the bonds half made, and refined the lowest, which it also tried at 24 other places. Another learned potential climbed from 32 copies of the lowest tops. DFT tried 1 of the lowest paths, and a lower one may exist. Moves between sites and conformers are taken to be faster than the step. One calculator jumped between all these structures, which is the likely cause of any warning on its trajectory's energy.", "known_errors": ["Against 15 barriers of small molecules on Ru, Rh, Ir and NiAl, derived from measurements (three are those of functionals that match molecular beams, one of them RPBE), the mean absolute error was 0.41 eV (46% of the mean size) in rev-vdW-DF2, 0.50 (55%) in r²SCAN+rVV10, 0.35 (39%) in optB88-vdW and 0.16 (18%) in RPBE. On average rev-vdW-DF2 put the 7 from the gas 0.56 eV (77%) too low, the 5 splittings on the surface 0.29 eV (31%) too low and the 3 recombinations 0.28 eV (22%) too high. In rev-vdW-DF2, 29 differences between them of over 0.2 eV (0.87 on average) were 58% off, and 86% had the right sign. So rev-vdW-DF2 missed our pass mark (0.2 eV and 25%, with differences under 50% off and 85% right in sign). RPBE met it. Trends between faces are barely tested. No measured case had a halogen, a precursor or a large ligand, or was on Mo or a silicide.", "A random 162 steps were searched again on PET-MAD alone, about three times as hard and from another seed. In rev-vdW-DF2 its top was over 0.1 eV lower (about 14% of a typical barrier) in 24, and that much higher in 11. Only 10 of the lower ones were converged saddles that lead to the products, and those were at most 0.5 eV lower.", "As a test of the program alone, VASP made r²SCAN+rVV10 single points on the same structures for 1099 steps of smaller fragments without spin. Its barriers differed from our DFT code's by a mean 0.004 eV (0.6% of their mean size), and by at most 0.03."], "outcome": "On the lowest proposed path DFT couldn't converge this step's saddle, so the barrier is only an estimate, which may be too high or too low. The top is no stationary point: DFT relaxed it with its reacting coordinates held where PET-MAD's path was highest, and with springs on any other bond within the adsorbate that was about to part. ", "reaction_energy_eV": {"rev-vdW-DF2": 1.29, "r²SCAN+rVV10": 1.35, "optB88-vdW": 1.33, "RPBE": 1.68, "range": "0.39 eV, 28% of their mean size (0.06 eV without RPBE)", "signs": "agree"}, "in_rev-vdW-DF2": {"apart": {"cyclo[CCCCHCHCH]*": "C to 4 Al and 1 Ru; C to 1 Al (×2)", "CCHCHCHCC*": "C to 2 Al and 1 Ru; C to 2 Al; C to 1 Al (×2); C to 3 Al and 1 Ru"}, "at_the_top": {"bonds_to_the_slab_Å": {"C1–Al(s)": [2.06, 2.11, 2.4, 2.5], "C1–Ru(s)": [2.07], "C2–Al(s)": [2.1, 2.55], "C9–Ru(s)": [2.09], "C9–Al(s)": [2.1, 2.15]}, "own_bonds_Å": {"C1–C2": 1.39, "C2–C3": 1.42, "C3–H4": 1.09, "C3–C5": 1.4, "C5–H6": 1.09, "C5–C7": 1.42, "C7–H8": 1.11, "C7–C9": 1.4}, "bader_charge_e": -2.87, "bader_charges_e": {"C1": -1.13, "C2": -0.61, "C3": -0.02, "H4": 0.01, "C5": -0.03, "H6": 0.01, "C7": -0.06, "H8": -0.0, "C9": -1.04}, "work_function_eV": {"clean": 3.36, "with_it": 3.52}, "d_band_centre_of_the_bonded_atoms_when_clean_eV": -1.24, "largest_move_of_a_slab_atom_Å": 0.24, "wavenumbers_cm-1": "246i 78 144 181 290 308 320 346 429 449 549 593 700 823 848 915 961 1058 1173 1203 1287 1356 1435 1462 2895 3056 3083", "structure_Å": "C1 0.00 0.00 0.73; C2 0.03 -0.95 1.75; C3 -0.57 -0.67 3.01; H4 -0.36 -1.34 3.85; C5 -1.47 0.37 3.24; H6 -1.82 0.49 4.27; C7 -2.11 1.20 2.28; H8 -2.93 1.81 2.68; C9 -1.82 1.21 0.91; Ru(s) 0.23 -0.17 -1.31; Al(s) 0.67 -2.26 0.24; Al(s) -0.02 1.96 0.13; Al(s) 2.37 0.23 -0.04; Al(s) -1.85 -0.75 0.04; Ru(s) -2.18 1.45 -1.13"}}, "run_times": ["a search for a fragment's poses with the learned potential PET-MAD (93 atoms): 842 s on 16 vCPUs (AMD EPYC).", "a search for a step's saddles with the learned potential PET-MAD (93 atoms): 915 s on 16 vCPUs (AMD EPYC).", "rev-vdW-DF2 search for a saddle and its ends in our DFT code, with the learned potential PET-MAD choosing the steps, 2 runs (93 atoms): 499 to 5,393 s each on 16 vCPUs (AMD EPYC, Intel Xeon).", "rev-vdW-DF2 relaxation of a slab in our DFT code (84 atoms): 28 s on 16 vCPUs (AMD EPYC).", "rev-vdW-DF2 single point on a slab in our DFT code, with a search for lower electronic states, 3 runs (84 to 93 atoms): 16 to 242 s each on 16 vCPUs (AMD EPYC).", "r²SCAN+rVV10 single point on a slab in our DFT code, with a search for lower electronic states, 2 runs (84 to 93 atoms): 105 to 143 s each on 16 vCPUs (AMD EPYC).", "optB88-vdW single point on a slab in our DFT code, with a search for lower electronic states, 2 runs (84 to 93 atoms): 30 to 63 s each on 16 vCPUs (AMD EPYC).", "RPBE single point on a slab in our DFT code, with a search for lower electronic states, 2 runs (84 to 93 atoms): 25 to 46 s each on 16 vCPUs (AMD EPYC).", "searches for saddles and their ends with a learned potential, and not DFT (93 atoms): 17 s on one shared H100.", "rev-vdW-DF2 force constants of an adsorbate by finite differences in our DFT code, 2 runs (93 atoms): 327 to 507 s each on 16 vCPUs (AMD EPYC)."]}